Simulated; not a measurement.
{"material": "amorphous Si₇₄Sr₂₆ oxide", "family": "silicate glasses and oxynitrides", "design": {"base": "Si", "second": "Sr", "second_percent": 26, "third": null, "third_percent": 0, "fourth": null, "fourth_percent": 0, "nitrogen": 0}, "nominal_atomic_percent": {"O": 63.5, "Si": 27.01, "Sr": 9.49}, "method": "One cell of this glass, which learned potentials quenched from the melt and DFT then relaxed. One cell's values scatter about the glass's. Springs kept the hot anions from pairing. So fast a quench leaves more disorder than a real glass has, and the composition may really crystallise or unmix. VASP then calculated the cells in r²SCAN+rVV10 at one k-point, without spin. A cell counts as relaxed if no force is over 0.15 eV/Å. A learned potential proposes how the ions follow a strain or a field, and directions in which it slides are pinned. That can leave one cell's modulus a fifth too high. The moduli are Voigt's averages, an upper bound. Neighbours are counted within 1.32 times the cation's usual distance to its three nearest anions, and their means are over the cations. The mean bond length averages each kind of bond's median. The formation energy is from the elements' crystals and molecules, whose runs had their own cutoff and k-meshes, with no correction. The electrons' responses are plain r²SCAN's. The spectrum is of independent electrons on a finer mesh, with the empty bands raised by HSE06's shift. Tauc's line is fitted where α is 30,000 to 200,000 per cm, and no gap is given where it ends well below the cells' lowest transitions. The index is at 633 nm, from ε∞ in a finite field, with that spectrum's dispersion.", "check_against_measurements": {"summary": "Against measurements on dense films and bulk glasses of oxides and oxynitrides, this method's mean error, and its root-mean-square error in a change, were: density 1% low and 5% (45 cases); Young's modulus 18% low and 21% (29 cases); index 1% high and 3% (34 cases); dielectric constant κ 3% low and 37% (76 cases); Tauc gap 13% low and 23% (31 cases, and 1 with no value). Over amorphous materials of all sorts, they were 1% high and 2% for 50 bond lengths, and 1% high and 13% for 53 coordination numbers. No formation energy or thermal conductivity was compared.", "properties": {"density": {"bar": "met", "least_change_taken_as_resolved": "12%"}, "Young's modulus": {"bar": "missed, with an error in a change of 21% (23% among films), against a bar of 11% and 64% for predicting no change", "least_change_taken_as_resolved": "26%"}, "refractive index": {"bar": "missed, with an error in a change of 4.1% among films, against a bar of 3.5% and 19% for predicting no change", "least_change_taken_as_resolved": "7%"}, "dielectric constant κ": {"bar": "missed, with an error in a change of 37% (45% among films), against a bar of 15% and 90% for predicting no change", "least_change_taken_as_resolved": "57%"}, "Tauc gap": {"bar": "missed, with an error in a change of 23%, against a bar of 9% and 39% for predicting no change", "least_change_taken_as_resolved": "26%"}, "mean bond length": {"bar": "missed, with an error in a change of 2.7% among films, against a bar of 2% and 22% for predicting no change", "least_change_taken_as_resolved": "4%"}, "mean coordination number": {"bar": "missed, with an error in a change of 13% (15% among films), against a bar of 10% and 69% for predicting no change", "least_change_taken_as_resolved": "17%"}}}, "atoms_in_the_cell": {"O": 64, "Si": 27, "Sr": 10}, "density_g_per_cm3": 2.97, "youngs_modulus_gpa": 57.57, "mean_coordination": 4.568, "mean_bond_length_angstrom": 1.961, "formation_energy_ev_per_atom": -3.104, "static_dielectric_constant": 6.817, "refractive_index": 1.56, "tauc_gap_ev": 6.636, "bulk_modulus_gpa": 40.728, "shear_modulus_gpa": 22.765, "electronic_dielectric_constant": 2.401, "hse06_gap_between_levels_at_gamma_ev": 5.85, "failures": [], "structure_from_the_learned_potential": {"cubic_cell_side_angstrom": 11.437, "positions_angstrom": {"O": [[11.369, 9.437, 4.079], [3.482, 10.94, 6.625], [5.945, 2.803, 3.682], [0.392, 8.898, 6.621], [8.478, 3.834, 5.941], [8.487, 2.193, 2.834], [10.014, 0.396, 8.905], [7.309, 8.151, 7.148], [1.497, 2.138, 0.509], [2.248, 4.047, 5.219], [3.35, 4.592, 8.789], [1.947, 0.435, 2.488], [5.771, 8.989, 2.869], [4.569, 0.918, 2.629], [10.847, 2.601, 10.336], [9.856, 0.764, 4.601], [4.578, 8.143, 0.707], [3.699, 1.918, 4.8], [11.263, 5.011, 9.547], [9.347, 8.61, 5.704], [9.935, 7.486, 7.809], [10.258, 4.698, 4.276], [6.691, 3.73, 7.918], [10.98, 7.035, 11.222], [4.535, 2.245, 9.513], [1.848, 2.5, 9.356], [10.294, 6.835, 2.638], [3.868, 10.672, 0.886], [5.935, 10.32, 7.459], [0.893, 7.263, 8.818], [1.073, 5.492, 3.254], [8.057, 5.889, 7.633], [11.276, 9.583, 9.015], [8.887, 11.081, 2.432], [8.873, 4.371, 10.739], [3.442, 10.114, 3.534], [3.428, 9.25, 10.156], [3.425, 2.661, 7.198], [3.585, 4.897, 3.059], [5.992, 8.682, 9.466], [11.33, 6.924, 5.088], [4.44, 4.754, 11.157], [5.049, 9.102, 5.363], [2.012, 5.919, 10.723], [8.149, 0.694, 7.147], [8.147, 10.046, 8.877], [5.675, 6.39, 2.373], [5.249, 5.668, 4.998], [1.819, 3.007, 2.824], [7.805, 4.623, 3.399], [4.274, 6.765, 9.496], [7.274, 8.044, 0.914], [1.241, 1.707, 5.933], [7.467, 0.942, 9.779], [5.96, 0.504, 4.982], [0.727, 0.288, 10.285], [8.47, 6.392, 5.3], [4.112, 8.499, 7.673], [9.397, 3.589, 8.317], [10.984, 1.489, 2.29], [3.761, 7.479, 3.732], [6.642, 3.382, 1.297], [1.962, 8.885, 0.998], [10.06, 10.376, 11.228]], "Si": [[8.692, 7.28, 6.721], [10.084, 3.953, 9.81], [0.517, 6.37, 10.161], [10.846, 10.823, 9.929], [2.578, 2.547, 5.815], [3.437, 11.22, 2.327], [6.907, 9.255, 8.252], [11.068, 6.038, 3.757], [4.527, 9.797, 6.741], [8.401, 0.263, 8.671], [7.246, 3.216, 2.751], [4.393, 8.343, 9.274], [3.344, 9.175, 0.359], [9.569, 0.969, 3.035], [1.093, 1.771, 2.045], [8.706, 4.913, 4.717], [0.85, 1.885, 10.453], [3.47, 5.501, 10.167], [5.88, 7.846, 1.639], [8.134, 4.286, 7.504], [5.105, 1.483, 4.106], [4.495, 8.904, 3.875], [10.932, 8.489, 5.264], [3.306, 2.952, 8.811], [4.637, 6.072, 3.617], [11.329, 8.289, 8.077], [2.139, 4.39, 3.645]], "Sr": [[8.883, 6.161, 0.879], [5.362, 5.855, 7.26], [11.172, 8.925, 1.567], [10.304, 1.965, 6.561], [7.786, 10.486, 0.331], [1.525, 10.868, 5.216], [6.686, 3.219, 10.368], [7.978, 10.589, 4.965], [5.717, 1.404, 7.39], [4.193, 3.196, 1.342]]}}, "structure_relaxed_by_dft": {"cubic_cell_side_angstrom": 11.413, "positions_angstrom": {"O": [[11.351, 9.417, 4.064], [3.457, 10.926, 6.608], [5.936, 2.797, 3.724], [0.396, 8.881, 6.612], [8.449, 3.823, 5.918], [8.482, 2.194, 2.892], [10.015, 0.383, 8.867], [7.294, 8.136, 7.14], [1.505, 2.158, 0.503], [2.264, 4.063, 5.21], [3.344, 4.577, 8.791], [1.943, 0.442, 2.474], [5.75, 8.982, 2.847], [4.57, 0.905, 2.631], [10.813, 2.583, 10.325], [9.893, 0.73, 4.594], [4.561, 8.13, 0.685], [3.67, 1.9, 4.783], [11.245, 4.988, 9.532], [9.332, 8.594, 5.7], [9.918, 7.468, 7.808], [10.237, 4.682, 4.266], [6.659, 3.717, 7.897], [10.964, 7.025, 11.194], [4.515, 2.22, 9.518], [1.828, 2.493, 9.317], [10.249, 6.823, 2.638], [3.863, 10.66, 0.871], [5.914, 10.301, 7.448], [0.915, 7.226, 8.793], [1.078, 5.495, 3.233], [8.04, 5.874, 7.621], [11.273, 9.543, 9.024], [8.855, 11.06, 2.436], [8.845, 4.362, 10.717], [3.42, 10.083, 3.522], [3.395, 9.245, 10.122], [3.432, 2.665, 7.184], [3.596, 4.876, 3.038], [5.969, 8.673, 9.457], [11.316, 6.905, 5.078], [4.46, 4.745, 11.148], [5.036, 9.084, 5.349], [2.013, 5.89, 10.726], [8.135, 0.699, 7.121], [8.133, 10.029, 8.861], [5.678, 6.382, 2.339], [5.283, 5.641, 4.966], [1.807, 3.006, 2.831], [7.779, 4.621, 3.376], [4.257, 6.754, 9.483], [7.265, 8.063, 0.89], [1.229, 1.731, 5.93], [7.469, 0.953, 9.757], [5.933, 0.478, 4.991], [0.737, 0.281, 10.282], [8.455, 6.383, 5.289], [4.099, 8.477, 7.65], [9.373, 3.579, 8.294], [10.953, 1.496, 2.262], [3.76, 7.446, 3.719], [6.608, 3.294, 1.31], [1.953, 8.891, 1.018], [10.026, 10.366, 11.208]], "Si": [[8.674, 7.265, 6.714], [10.057, 3.935, 9.789], [0.529, 6.346, 10.142], [10.833, 10.796, 9.914], [2.576, 2.558, 5.806], [3.429, 11.191, 2.319], [6.888, 9.24, 8.241], [11.044, 6.025, 3.743], [4.507, 9.782, 6.721], [8.398, 0.266, 8.644], [7.224, 3.193, 2.769], [4.37, 8.33, 9.254], [3.326, 9.166, 0.349], [9.561, 0.963, 3.037], [1.089, 1.779, 2.036], [8.679, 4.906, 4.694], [0.848, 1.88, 10.43], [3.475, 5.488, 10.166], [5.869, 7.846, 1.614], [8.105, 4.27, 7.481], [5.09, 1.47, 4.114], [4.482, 8.879, 3.862], [10.915, 8.47, 5.254], [3.298, 2.937, 8.799], [4.655, 6.048, 3.59], [11.32, 8.263, 8.07], [2.147, 4.395, 3.632]], "Sr": [[8.858, 6.183, 0.839], [5.314, 5.832, 7.232], [11.133, 8.908, 1.568], [10.284, 1.973, 6.527], [7.753, 10.508, 0.331], [1.507, 10.876, 5.193], [6.666, 3.22, 10.355], [7.971, 10.564, 4.943], [5.707, 1.392, 7.384], [4.162, 3.157, 1.324]]}}, "run_times": ["melt and quench on the learned potential PET-MAD-S 1.6 (with VASP's single points, to correct its pressure), 6 runs (99 to 101 atoms): 3,252 to 3,544 s each on 4 vCPUs (Intel Xeon).", "r²SCAN+rVV10 relaxation in VASP, 6 runs (99 to 101 atoms): 324 to 1,350 s each on 16 vCPUs (AMD EPYC).", "r²SCAN response to a field in VASP, 4 runs (99 to 101 atoms): 1,413 to 1,972 s each on 16 vCPUs (AMD EPYC).", "r²SCAN response to a field in VASP (again, by damped steps, as the Born charges had missed their sum rule), 3 runs (99 to 101 atoms): 1,005 to 2,810 s each on 16 vCPUs (AMD EPYC, Intel Xeon).", "r²SCAN+rVV10 force constants in VASP, 4 runs (99 to 101 atoms): 400 to 746 s each on 16 vCPUs (AMD EPYC, Intel Xeon).", "r²SCAN+rVV10 elastic constants in VASP, 6 runs (99 to 101 atoms): 628 to 1,229 s each on 16 vCPUs (AMD EPYC, Intel Xeon).", "HSE06 levels in VASP, 4 runs (99 to 101 atoms): 130 to 223 s each on 16 vCPUs (AMD EPYC).", "r²SCAN optical spectrum in VASP, 4 runs (99 to 101 atoms): 413 to 569 s each on 16 vCPUs (AMD EPYC, Intel Xeon)."]}